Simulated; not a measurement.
{"formula": "Ca3Au9In2", "space_group": "Immm", "property": "optical response and colour of a metal", "method": {"name": "r²SCAN", "program": "dft", "known_error": "In our tests on 21 metals, its reflectance near 633 nm missed the measured one by 4 percentage points in the median, but by 19 to 28 in copper, TiN and AuAl₂, and in an earlier test by 38 in VN."}, "notes": ["The spectrum is that of independent particles, without local fields or spin–orbit coupling. The free electrons' damping isn't calculated, but taken as 0.1 eV. The transitions between bands are smeared by 0.1 eV, and their lifetimes, which would smooth peaks and dips, are left out.", "A reflectance is a flat surface's at normal incidence, and the colour is that of its mirror reflection in daylight. They and ε are means over polarisations. The film is free-standing and has that mean ε, and the sunlight is AM1.5G. The sphere is far smaller than the wavelength, and a value for a range is a mean over photon energy.", "r²SCAN puts the filled d bands of Au too high, so any transitions from them begin too low, in a true metal by some tenths of an eV.", "The lowest plasmon is taken as the first energy at which ε₁ rises through zero with an ε₂ under 2, or under 5 if that zero is sharp."], "structure": {"cell": {"a": 4.233, "b": 10.613, "c": 13.453}, "sites": [["Ca", "2a", 0, 0, 0], ["Ca", "4i", 0, 0, 0.2904], ["Au", "2d", 0.5, 0, 0.5], ["Au", "8l", 0, 0.2995, 0.1463], ["Au", "8l", 0, 0.3735, 0.3502], ["In", "4h", 0, 0.1885, 0.5]], "relaxed_in": "r²SCAN", "starting_structure": "a calculated one from the Alexandria database"}, "values": {"unscreened_plasma_energy_of_free_electrons_eV": 4.72, "least_unscreened_plasma_energy_over_polarisations_eV": 4.34, "polarisation_of_plasmon_and_onset": "along a", "lowest_plasmon_eV": null, "interband_onset_eV": null, "reflectance_percent": {"450 nm": 63, "550 nm": 70, "633 nm": 73, "650 nm": 74}, "permittivity_at_633_nm": {"ε1": -14, "ε2": 13}, "interband_ε2": {"0.5 eV": 90, "0.75 eV": 59, "1 eV": 49, "1.25 eV": 36, "1.5 eV": 25, "2 eV": 12, "3 eV": 5.3, "5 eV": 5.4}, "plasmonic_quality_−ε1/ε2_at_633_nm": 1.1, "colour_CIELAB": {"L*": 87, "a*": -1, "b*": 6, "C*": 6}, "sunlight_absorbed_by_an_opaque_piece_percent": 28, "daylight_through_a_10_nm_film_percent": 33, "width_of_hyperbolic_range_eV": 0.0, "absorption_of_a_small_sphere_in_water_um2_per_um3": {"400 to 700 nm": 28, "700 to 1350 nm": 3.6}, "mean_interband_ε2_from_800_to_2500_nm": 48}, "ground_state": {"method": "r²SCAN", "program": "dft", "energy_above_hull_meV_per_atom": 39, "magnetic_order": "none"}, "notes_on_the_results": {"notes": ["The free electrons' plasma energy is 4.72 eV (5.0 along a, 4.3 along b and 4.8 along c). The plasmon is given for light polarised along a, where the crystal conducts best. That polarisation's ε₁ first rises through zero at 8.38 eV, but with an ε₂ of 2.4 that is too damped to count as a plasmon. With such a loss a zero counts only if its width is under a fifth of its energy, and this one's width is 3.23 eV. That polarisation has no plasmon up to 23 eV.", "For light polarised along a, the ε₂ of the transitions between bands is already over 1 at 0.3 eV, the lowest energy that is looked at, so no onset is given.", "At 633 nm, by axis, ε is −10 + 16i along a, −19 + 12i along b and −13 + 11i along c. Depending on the polarisation, it reflects 65% along a, 80% along b and 72% along c, a contrast of 14 points by the unrounded values.", "The absorption of a small sphere of it in water has no strong, clear peak between 0.5 and 5 eV, but rises to 80 μm² per μm³ by 5 eV. The sphere's plasmon needs ε₁ near −3.5 and a small ε₂.", "From 4.20 eV to 4.40 eV, ε₁ is negative for one polarisation and positive for another, and that is the widest of several such stretches. But to count as hyperbolic it has to be larger in size than ε₂ in both, and no such range is 0.05 eV wide. Within that stretch it comes nearest at 4.32 eV, where ε is −0.93 + 5.3i along a, 0.16 + 6.0i along b and −0.37 + 5.4i along c."]}, "run_times": {"this_property": ["r²SCAN single point with independent-particle optics (14 atoms, 192 k-points, 217 bands, k·p interpolation between the k-points): 4.8 min on 4 vCPUs (Intel Xeon)."]}}